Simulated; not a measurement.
{"formula": "Ba5Si2N6", "space_group": "C2/c", "property": "electric field gradients and quadrupole couplings", "method": {"name": "r²SCAN", "program": "dft", "known_error": "In our tests on 74 crystals, 83 quadrupole couplings of various elements lay typically 10% from the measured ones, and within 25% four times in five, though small ones can be far off."}, "notes": ["The gradients are for atoms at rest. Vzz is the tensor's principal value of largest size. A coupling is the size of eQVzz/h, for the isotope's tabulated quadrupole moment Q (Stone, IAEA, INDC(NDS)-0833, 2021). A site's number counts its element's sites in the structure's order.", "The remaining notes are on the crystal's structure and ground state.", "The gap in r²SCAN is typically 20 to 30% too narrow, by our tests."], "caution": "Some of these results are doubtful; see the notes after them.", "structure": {"cell": {"a": 10.442, "b": 6.894, "c": 14.127, "beta": 100.12}, "sites": [["Ba", "4e", 0, 0.1039, 0.25], ["Ba", "8f", 0.057, 0.2348, 0.9929], ["Ba", "8f", 0.1556, 0.4372, 0.7114], ["Si", "8f", 0.226, 0.3561, 0.4268], ["N", "8f", 0.0711, 0.4342, 0.3755], ["N", "8f", 0.1549, 0.0708, 0.6408], ["N", "8f", 0.2244, 0.0926, 0.4475]], "relaxed_in": "r²SCAN", "starting_structure": "a calculated one from the Alexandria database"}, "values": {"sites": {"Ba1": {"Vzz_1e21_V_per_m2": -16.3, "asymmetry": 0.81, "isotope": "137Ba", "quadrupole_coupling_size_MHz": 93.0, "highest_NQR_line_MHz": 51.4}, "Ba2": {"Vzz_1e21_V_per_m2": 9.73, "asymmetry": 0.61, "isotope": "137Ba", "quadrupole_coupling_size_MHz": 55.5, "highest_NQR_line_MHz": 29.5}, "Ba3": {"Vzz_1e21_V_per_m2": -25.3, "asymmetry": 0.94, "isotope": "137Ba", "quadrupole_coupling_size_MHz": 144, "highest_NQR_line_MHz": 82.1}, "Si": {"Vzz_1e21_V_per_m2": 3.05, "asymmetry": 0.53}, "N1": {"Vzz_1e21_V_per_m2": -1.23, "asymmetry": 0.85, "Vzz_axis": "at 72° to its shortest bond (to Si)", "isotope": "14N", "quadrupole_coupling_size_MHz": 0.609, "highest_NQR_line_MHz": 0.587}, "N2": {"Vzz_1e21_V_per_m2": -1.38, "asymmetry": 0.41, "Vzz_axis": "at 83° to its shortest bond (to Si)", "isotope": "14N", "quadrupole_coupling_size_MHz": 0.68, "highest_NQR_line_MHz": 0.58}, "N3": {"Vzz_1e21_V_per_m2": 1.68, "asymmetry": 0.72, "Vzz_axis": "at 54° to its shortest bond (to Si)", "isotope": "14N", "quadrupole_coupling_size_MHz": 0.828, "highest_NQR_line_MHz": 0.771}}}, "ground_state": {"method": "r²SCAN", "program": "dft", "energy_above_hull_meV_per_atom": 7, "magnetic_order": "none"}, "notes_on_the_results": {"notes": ["By Löwdin's projections, N1's p orbital along the axis of Vzz holds 1.48 electrons, and the two across it 1.43 each on average; N2's p orbital along the axis of Vzz holds 1.48 electrons, and the two across it 1.42 each on average; N3's p orbital along the axis of Vzz holds 1.40 electrons, and the two across it 1.50 each on average. These counts move charge from anions to cations, so they compare only between sites with like neighbours, and to about 0.03 electron. In our tests an imbalance of under 0.2 electron followed the gradient poorly.", "Where the asymmetry is near 1, Vzz's sign and axis say little.", "The remaining notes are on the crystal's structure and ground state.", "Another structure of this formula, a measured one (COD 1005021) in space group P2_12_12_1, lies 6 meV per atom below the crystal."]}, "run_times": {"this_property": ["r²SCAN single point with electric field gradients (26 atoms, 100 k-points): 18 s on 16 vCPUs (Intel Xeon).", "r²SCAN single point (26 atoms, 100 k-points): 25 s on 16 vCPUs (Intel Xeon).", "Together these used 11 vCPU-minutes."]}}